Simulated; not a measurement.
{"formula": "LiPbInO4", "space_group": "Imma", "property": "relaxed structure and formation energy", "method": {"name": "r²SCAN", "program": "dft", "known_error": "On oxides and halides in our tests, it missed measured formation enthalpies by 0.07 eV per atom and volumes by 1% on average. Its competing phases and elements may have used any of our builds. Put on one zero, their energies agreed within 0.13 meV per atom in nine of ten, but about one magnetic run in fifty ended in another state."}, "notes": ["A learned potential took the relaxation's first steps, and DFT finished it. No distortion of lower symmetry was looked for, except any that an order of spins or orbitals brings, so the crystal may be unstable against one.", "The values with spin–orbit coupling rest on a further run, with no atom moved. All the others leave it out. In our tests on four compounds of Pb, formation energies lay 0.12 eV per atom below measured enthalpies on average without the coupling, and 0.03 below with it.", "The hull is built from a list of measured and predicted phases of these elements, in the same method. Most of those were relaxed by a learned potential and then loosely by DFT, which in a few left the potential's cell as it was.", "Without spin–orbit coupling, which lowers free atoms of Tl, Pb, Bi and Po, the cohesive energy is too high.", "A label such as O1 counts that element's sites, in the structure's order.", "The formation energy is relative to bcc Li, fcc Pb, tetragonal In and O₂ molecules.", "Our list of phases has no other structure of this formula, so none was compared.", "The gap of an oxide of Zn, Cd, In or tetravalent Sn in r²SCAN is often half the real one."], "structure": {"cell": {"a": 6.397, "b": 6.526, "c": 9.088}, "sites": [["Li", "4e", 0, 0.25, 0.6314], ["Pb", "4a", 0, 0, 0], ["In", "4c", 0.25, 0.25, 0.25], ["O", "8h", 0, 0.0224, 0.2378], ["O", "8i", 0.2332, 0.25, 0.0079]], "relaxed_in": "r²SCAN", "before_relaxation": {"source": "a calculated one from the Alexandria database", "space_group": "Imma", "cell": {"a": 6.471, "b": 6.611, "c": 9.233}, "sites": [["Li", "4e", 0, 0.25, 0.6315], ["Pb", "4a", 0, 0, 0], ["In", "4c", 0.25, 0.25, 0.25], ["O", "8h", 0, 0.0218, 0.2383], ["O", "8i", 0.2339, 0.25, 0.008]]}}, "values": {"formation_energy_eV_per_atom": -1.535, "energy_above_hull_meV_per_atom": 11, "cohesive_energy_eV_per_atom": 4.13, "band_gap_eV": 1.67, "gap_is_direct": true, "least_direct_gap_eV": 1.67, "density_g_per_cm3": 6.88, "volume_Å3_per_atom": 13.55, "magnetic_order": "none", "formation_energy_with_spin_orbit_eV_per_atom": -1.5, "band_gap_with_spin_orbit_eV": 1.69, "least_direct_gap_with_spin_orbit_eV": 1.69, "dimensions_of_bonding": 3, "is_polar": false, "nearest_neighbours_Å": {"Li–O": 2.13, "Pb–O": 2.17, "In–O": 2.19}, "neighbours": {"Li": "4 O (2 at 2.13 and 2 at 2.14 Å) [LiO₄ tetrahedron]", "Pb": "6 O (2 at 2.17 and 4 at 2.21 Å) [PbO₆ octahedron, angles 85 to 95°]", "In": "6 O (4 at 2.19 and 2 at 2.20 Å) [InO₆ octahedron, angles 85 to 95°]", "O1": "1 Li at 2.14 Å, 1 Pb at 2.17 Å and 2 In at 2.19 Å", "O2": "1 Li at 2.13 Å, 1 In at 2.20 Å and 2 Pb at 2.21 Å"}, "shortest_distances_of_other_pairs_Å": {"In–In": 3.2, "Pb–In": 3.22, "Pb–Pb": 3.26, "Li–Pb": 3.73, "Li–In": 3.79, "Li–Li": 3.86}, "lowest_mixture_of_other_formulas": [{"formula": "Li2PbO3", "space_group": "C2/c", "share_of_atoms": 0.429, "formation_energy_eV_per_atom": -1.583, "structure_is_from": "the Materials Project"}, {"formula": "In2O3", "space_group": "Ia-3", "share_of_atoms": 0.357, "formation_energy_eV_per_atom": -1.851, "structure_is_from": "the Materials Project"}, {"formula": "PbO2", "space_group": "P4_2/mnm", "share_of_atoms": 0.214, "formation_energy_eV_per_atom": -0.964, "structure_is_from": "the Materials Project"}], "energy_above_that_mixture_meV_per_atom": 11}, "notes_on_the_results": {"notes": ["Through its 4 O, Li shares corners with 6 Pb and 6 In. Through its 6 O, Pb shares edges with 2 Pb and 4 In, and corners with 6 Li. Through its 6 O, In shares edges with 4 Pb and 2 In, and corners with 6 Li.", "The relaxed crystal is itself among the listed phases, one from Alexandria.", "No moments survive from a start with parallel spins.", "The band gap is direct, at Γ."]}, "run_times": {"relaxation_and_ground_state": ["The learned potential PET-MAD, first guess at the structure, which DFT may not use (14 atoms): 11 s on 4 vCPUs (AMD EPYC).", "r²SCAN single point (14 atoms, 48 k-points, spin-polarised): 8 s on 4 vCPUs (Intel Xeon Platinum 8488C).", "r²SCAN single point (14 atoms, 192 k-points): 8 s on 16 vCPUs (AMD EPYC).", "r²SCAN relaxation (14 atoms, 48 k-points, 5 steps): 9 s on 4 vCPUs (Intel Xeon 6975P-C).", "r²SCAN single point with band energies, 2 runs (14 atoms, 48 k-points): 8 s (bands at 4 k-points) and 18 s (bands at 76 k-points) on 4 vCPUs (Intel Xeon).", "r²SCAN single point (14 atoms, 3×3×3 k-mesh): 7 s on 4 vCPUs (Intel Xeon).", "r²SCAN+SOC single point with band energies (14 atoms, 3×3×3 k-mesh, bands at 10 k-points): 12 s on 16 vCPUs (Intel Xeon).", "Together these used 9.4 vCPU-minutes."]}}